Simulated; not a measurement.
{"formula": "Ni2VTe3", "space_group": "P2_1/m", "property": "altermagnetism and spin splitting", "method": {"name": "r²SCAN+rVV10", "program": "dft", "known_error": "Its classing of a given order agreed with a second analysis for all 137 antiferromagnets in our tests, so it is as sure as the calculated order and structure."}, "notes": ["The values leave out spin–orbit coupling.", "The remaining notes are on the crystal's structure and ground state.", "r²SCAN+rVV10 can give a metal moments that are too large, or that the real one lacks, and can choose the wrong order."], "structure": {"cell": {"a": 7.428, "b": 3.706, "c": 10.075, "beta": 108.17}, "sites": [["Ni", "2e", 0.0437, 0.25, 0.435], ["Ni", "2e", 0.5913, 0.25, 0.0871], ["V", "2e", 0.2057, 0.25, 0.6995], ["Te", "2e", 0.5723, 0.25, 0.8317], ["Te", "2e", 0.722, 0.25, 0.4913], ["Te", "2e", 0.9456, 0.25, 0.1722]], "relaxed_in": "r²SCAN+rVV10", "starting_structure": "a calculated one, made by putting other elements into a structure from the Materials Project or the Crystallography Open Database and relaxing it with the learned potential PET-OMat"}, "values": {"is_altermagnet": false, "largest_spin_moment_within_a_sphere_μB": 1.23}, "ground_state": {"method": "r²SCAN+rVV10", "program": "dft", "energy_above_hull_meV_per_atom": 1, "magnetic_order": "antiferromagnetic"}, "notes_on_the_results": {"notes": ["In the calculated order, spins are parallel out to 3.71 Å, and opposed in all of the V–V pairs at 4.61 Å and in none at 6.53 Å. The real crystal's pattern can be another.", "It isn't an altermagnet, since a translation takes one spin's atoms to the other's, which makes the two spins' bands the same at every k-point. None of the orders that were searched is one."]}}